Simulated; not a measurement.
{"formula": "Ti3Ni20B6", "space_group": "Fm-3m", "property": "Raman spectrum", "method": {"name": "harmonic modes at Γ, from force constants by perturbation theory in r²SCAN", "program": "The DFT code, with our own scripts for the modes and their symmetries", "known_error": "In our tests on 8 metals, half of 23 measured Raman lines were met within 2.1%, but three were 13 to 15% off."}, "notes": ["Only a few kinds of bond are examined in naming a mode's motion, so it may also stretch others.", "The lines' areas aren't calculated.", "The k-points can move a metal's low modes far: in our tests a denser mesh raised one by half in one metal, and made a large imaginary one real in another."], "caution": "Some of these results are doubtful; see the notes after them.", "structure": {"cell": {"a": 10.429}, "sites": [["Ti", "4a", 0, 0, 0], ["Ti", "8c", 0.25, 0.25, 0.25], ["Ni", "32f", 0.3829, 0.3829, 0.3829], ["Ni", "48h", 0, 0.1709, 0.1709], ["B", "24e", 0.2681, 0, 0]], "relaxed_in": "r²SCAN", "starting_structure": "a calculated one from the Materials Project"}, "values": {"lines_allowed_by_symmetry": 13, "strongest_line_cm-1": null, "strongest_line_percent_of_area": null, "strongest_line_efficiency_1e-9_per_cm_per_sr": null, "total_efficiency_1e-9_per_cm_per_sr": null, "lines": [{"frequency_cm-1": 135, "symmetry": "T2g", "kinetic_energy_and_motion": "Ni 67%, Ti 33%"}, {"frequency_cm-1": 189, "symmetry": "Eg", "kinetic_energy_and_motion": "Ni 91%"}, {"frequency_cm-1": 191, "symmetry": "T2g", "kinetic_energy_and_motion": "Ni 93%"}, {"frequency_cm-1": 232, "symmetry": "T2g", "kinetic_energy_and_motion": "Ni 56%, Ti 43%"}, {"frequency_cm-1": 263, "symmetry": "A1g", "kinetic_energy_and_motion": "Ni 99%"}, {"frequency_cm-1": 275, "symmetry": "T2g", "kinetic_energy_and_motion": "Ni 82%, Ti 16%"}, {"frequency_cm-1": 290, "symmetry": "Eg", "kinetic_energy_and_motion": "Ni 97%"}, {"frequency_cm-1": 297, "symmetry": "T2g", "kinetic_energy_and_motion": "Ni 99%"}, {"frequency_cm-1": 311, "symmetry": "Eg", "kinetic_energy_and_motion": "Ni 99%"}, {"frequency_cm-1": 317, "symmetry": "A1g", "kinetic_energy_and_motion": "Ni 98%"}, {"frequency_cm-1": 469, "symmetry": "Eg", "kinetic_energy_and_motion": "B 87%; stretches Ni–B"}, {"frequency_cm-1": 505, "symmetry": "A1g", "kinetic_energy_and_motion": "B 97%; stretches Ni–B"}, {"frequency_cm-1": 571, "symmetry": "T2g", "kinetic_energy_and_motion": "B 98%; stretches Ni–B"}], "optical_modes_by_where_symmetry_allows_them": {"Raman": "3A1g + 4Eg + 6T2g", "infrared": "8T1u", "neither Raman nor infrared": "A2g + 2A2u + 2Eu + 4T1g + 4T2u"}}, "ground_state": {"method": "r²SCAN", "program": "dft", "energy_above_hull_meV_per_atom": 0, "magnetic_order": "none"}, "notes_on_the_results": {"notes": ["In r²SCAN the crystal has no gap, so any laser would be in resonance.", "A separate calculation of its harmonic spectrum, by frozen waves, found no imaginary mode at its own wavevectors."]}, "run_times": {"this_property": ["r²SCAN DFPT Γ-point phonons with their ground state (29 atoms, 7×7×7 k-mesh): 2.2 h on 16 vCPUs (AMD EPYC)."]}}